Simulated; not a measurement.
{"formula": "KAu(IO3)4", "space_group": "C2", "property": "point defect", "of": {"defect": "Au on K's site"}, "method": {"name": "r²SCAN supercell at one k-point, searched from several starting structures in PBEsol, corrected for its size, and set against HSE06's band edges", "program": "VASP 6.6.1, with our DFT code for the band edges and the permittivity, and pydefect 0.10.1 for the correction"}, "notes": ["Charges from +4 to −4 were calculated, in a supercell of 72 atoms whose images lie 10.0 Å apart. There, at one mean-value k-point, away from Γ, VASP relaxed 34 defect structures with PBEsol, and then, with r²SCAN, the best at each charge that the defect held. A relaxation stops, often at its first step in the second functional, once it is predicted to gain under 4 meV more in the first or 8 meV in the second, and that gain is counted. One that runs out of steps may have up to 50 meV left. The size correction (after Kumagai and Oba) uses a static permittivity of 6.8 to 11.2 by axis.", "The remaining notes are on the crystal's structure and ground state.", "In our tests on compounds of Rh, Ir, Pd, Pt or Au with oxygen or a halogen, the gap in r²SCAN was typically 30 to 50% narrower than HSE06's, which may itself be too wide."], "caution": "Some of these results are doubtful; see the notes after them.", "values": {"stable_charges": null, "transition_levels": null, "formation_energy_with_fermi_level_at_valence_band_top_eV": null, "formation_energy_with_fermi_level_in_mid_gap_eV": null}, "structure": {"cell": {"a": 13.477, "b": 5.485, "c": 8.373, "beta": 108.96}, "sites": [["K", "2a", 0, -0.008, 0], ["Au", "2b", 0, 0.8187, 0.5], ["I", "4c", 0.1533, 0.506, 0.3423], ["I", "4c", 0.1786, 0.5553, 0.8341], ["O", "4c", 0.0263, 0.4297, 0.1983], ["O", "4c", 0.1029, 0.8366, 0.7308], ["O", "4c", 0.1177, 0.82, 0.4043], ["O", "4c", 0.15, 0.3466, 0.5291], ["O", "4c", 0.1984, 0.1473, 0.1888], ["O", "4c", 0.1962, 0.6819, 0.0409]], "relaxed_in": "r²SCAN", "starting_structure": "a calculated one from the Materials Project"}, "ground_state": {"method": "r²SCAN", "program": "our DFT code", "energy_above_hull_meV_per_atom": 0, "magnetic_order": "none"}, "notes_on_the_results": {"notes": ["The band edges are HSE06's, by our DFT code, 3.7 eV apart. Aligned by the mean electrostatic potential, HSE06's valence-band top lies 0.69 eV below r²SCAN's, and its conduction-band bottom 0.44 eV above r²SCAN's, whose gap is 2.61 eV with the supercell's settings. These values leave out spin–orbit coupling, which widens the ground state's gap by 0.02 eV. Unless it is said below, a deep level stays put while those edges move, so its depth changes by that edge's shift.", "The defect's levels aren't settled, since at a charge of −2 a run didn't finish or didn't settle, and at a charge of +4, +3 and −4 the whole cell rearranged. Started from the same rearrangement, the perfect supercell gains nothing that matters in PBEsol, so the rearrangement is the defect's own, and reaches too far for this cell.", "The study goes on without counting those runs of the defect, so none of the numbers below is settled. That leaves no calculated state at a charge of −4, though one there may be stable. It may lie far lower, so any formation energy below may be far too high, and any charge beyond those that were calculated is a guess. As the Fermi level rises through the gap, the defect's charge goes from +2 to +1, then 0, then −1, then −2, then −3. (+2/+1) lies 1.18 eV above the valence-band top and 2.56 eV below the conduction-band bottom. (+1/0) lies 1.52 eV above the valence-band top and 2.22 eV below the conduction-band bottom. (0/−1) lies 3.06 eV above the valence-band top and 0.68 eV below the conduction-band bottom. (−1/−2) lies 3.18 eV above the valence-band top and 0.56 eV below the conduction-band bottom. (−2/−3) lies 3.50 eV above the valence-band top and 0.24 eV below the conduction-band bottom. But one of the defect's orbitals is on the border between those that move with their band edge and those that don't, which leaves its level (−1/−2) unsettled.", "At a charge of +2, it has 4 O at 1.98 to 2.01 Å, where K had 8 O at 2.76 to 3.12 Å (of which 6 O are now 3.46 to 5.04 Å away), and lies 2.4 Å off the site, and 2 O atoms have moved 0.8 Å off their sites. At a charge of +1, with one unpaired electron and 77% of the atoms' spin on one Au and one O, it has 4 O at 2.03 to 3.20 Å, where K had 8 O at 2.76 to 3.12 Å (of which 4 O are now 3.30 to 4.57 Å away), and lies 1.5 Å off the site. At a charge of 0, it has 2 O at 2.04 to 2.06 Å, where K had 8 O at 2.76 to 3.12 Å (of which 6 O are now 3.08 to 5.19 Å away), and lies 1.9 Å off the site. At a charge of −1, with one unpaired electron and 53% of the atoms' spin on one Au, it has 2 O at 2.04 Å, where K had 8 O at 2.76 to 3.12 Å (of which 6 O are now 3.13 to 5.18 Å away), and lies 1.9 Å off the site. At a charge of −2, it has 2 O at 2.02 Å, where K had 8 O at 2.76 to 3.12 Å (of which 6 O are now 3.03 to 5.10 Å away), and lies 2.0 Å off the site, and one O atom has moved 1.1 Å off its site.", "Formation energy, not settled: 1.37 eV with the Fermi level in mid-gap (−1.33 eV at the valence-band top and −0.11 eV at the conduction-band bottom), with chemical potentials, counted from the elements at 0 K, of −0.36 eV for Au and −4.46 eV for K, in equilibrium with solid K₂Au(IO₃)₅ from the Materials Project and solid Au₂O₃ from the Materials Project. By these energies the crystal can't form from I₂ and O₂ at 1000 K and 1 bar (−1.06 eV for I and −1.10 eV for O), so the growth that needs the least of those gases is taken, whether or not it is the best. Where the energy is below zero, the defect would form until it had moved the Fermi level.", "At a charge of +1 the defect can capture an electron from the conduction-band bottom, which frees 2.22 eV. Its luminescence isn't settled, since its levels aren't, so these numbers are only for information. The atoms then rearrange, by 23.7 amu^½ Å in mass-weighted distance, and give 1.04 eV to phonons, so the emission peaks at 1.17 eV. Of that relaxation, 0.22 eV is the correction for the cell's size, mostly for the ions' polarisation beyond it. The motion and its forces are only those within the cell. An atom moves by 1.5 Å or more, so that distance is too long if a like site lies nearer. By the forces that set off that motion, the phonons' mean energy is 48 meV, and so the Huang–Rhys factor is 22. That makes the band 0.52 eV wide at half its height in the cold, and 0.62 eV at 300 K. The two states' parabolas cross 0.33 eV up, which is the classical barrier to capture without light. Any error in HSE06's gap passes into these energies.", "At a charge of +4, +3, −2 and −4 at least one starting structure didn't settle, or rearranged the whole cell, and is left out. Where Au has a partly filled d or f shell, its levels are less sure, since r²SCAN misplaces such a shell. That near the conduction-band bottom, and at so high a charge, (−2/−3) may not lie in the gap at all, given the error of the correction for the cell's size.", "These further numbers aren't settled. States at a charge of +4 and −4 aren't counted, since the whole cell rearranged. If they are counted, then by r²SCAN's own states, at +4, +3, +2, +1, 0, −1, −2, −3 and −4, (+4/+2) lies 0.57 eV above the valence-band top, and (−2/−4) lies 0.51 eV below the conduction-band bottom.", "At a charge of +2 and −2 it has moved so far that it is really an interstitial beside a vacancy. Only the nearest neighbours are listed, so longer bonds may be left out.", "Another form of this crystal is 2 meV per atom lower, so this one may be unstable to a distortion that this supercell can't hold."], "on_the_method": {"known_error": "This sort of defect wasn't checked systematically, but donors' levels deeper than 0.1 eV were 0.4 eV from measured ones on average, and anion vacancies' 0.6 eV; formation energies were 0.5 eV off for Schottky and Frenkel pairs, nearly all in halides, and a like calculation of neutral oxygen vacancies was 0.8 eV off."}}, "run_times": {"this_property": ["Our DFT code, r²SCAN single point (18 atoms, 36 k-points): 22 s on 4 vCPUs (Intel Xeon).", "Our DFT code, HSE06 single point with band energies (18 atoms, 36 k-points, bands at 3 k-points): 4.1 min on 16 vCPUs (Intel Xeon).", "Our DFT code, r²SCAN single point with band energies (18 atoms, 72 k-points, bands at 4 k-points): 38 s on 4 vCPUs (Intel Xeon).", "Our DFT code, r²SCAN DFPT Γ-point phonons, permittivity and Born charges with their ground state (18 atoms, 50 k-points, further k-points of its own for the field's response): 96 s on 16 vCPUs (Intel Xeon).", "pydefect, finite-size charge corrections, 39 runs: 2 to 4 s each on 4 vCPUs, summing to 97 s.", "Its runs, timed or not, include those on the perfect crystal, and any on an element, but not those behind its hull of competing phases."]}}